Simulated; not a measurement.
{"title": "Selective deposition: a molecule's loss from a full layer of MeSO₃H [methanesulfonic acid] on bare W(110), by H₂O [water]", "notation": "A star marks what is bound to the surface. Where an atom or a bond is called the face's, it may be the layer's.", "scope": "Only a few sorts of loss were searched, and “the by-product” is whatever leaves the layer. The co-reactant has to react within the layer. Any that splits elsewhere on the metal and diffuses in is left out. No other isomer of what leaves was searched.", "series": [{"series": "Selective deposition: a molecule's loss from a layer of MeSO₃H [methanesulfonic acid] on each surface, by H₂O [water]", "what_changes": "the surface"}, {"series": "Selective deposition: a molecule's loss from a layer of each inhibitor on bare W(110), by H₂O [water]", "what_changes": "the inhibitor"}, {"series": "Selective deposition: a molecule's loss from a layer of MeSO₃H [methanesulfonic acid] on bare W(110), by each co-reactant", "what_changes": "the co-reactant"}], "method": {"slab": "The slab was cut from the bulk crystal, with 4 atomic layers. The lowest 2 are held at the bulk's places. Its pattern was then repeated in a wider cell. It carries a layer of CH₃SO₃ from MeSO₃H, held by O–W bonds (MeSO₃H → CH₃SO₃* + ½ H₂), with 9 in the cell, or 6.1 per nm². Learned potentials proposed that packing, and it's full by our own criterion. For each sort of loss up to three molecules were tried, from the half that the potential finds better held (or the nearest pairs, for a disulfide), and the easiest is given. A weaker one may go sooner, and the last ones later. For this record DFT relaxed all but the 42 held atoms of the slab's 156 (W₈₄C₉H₂₇S₉O₂₇), in a periodic cell of 12.94 by 12.94 Å at 118° (1.48 nm²) that is 27.5 Å high.", "dft": "Plane-wave PAW DFT, with a cutoff of 540 eV (around which the plane waves fade out), a 2×2 mesh of k-points shifted from Γ by 0.5 and 0.5 of a step, Gaussian smearing of 0.2 eV and a dipole correction. Each gas is one molecule in a box, at the same cutoff. Structures were converged on r²SCAN+rVV10's own forces, to 0.03 eV/Å unless a doubt says otherwise, by our optimiser, in which a learned potential only chooses the next point. Each energy is then a single point with a search for lower electronic states, magnetic ones included. The values in optB88-vdW, rev-vdW-DF2 and RPBE are such single points on r²SCAN+rVV10's structures, and not those methods' own minima or saddles. RPBE has no dispersion term, so can put a state that dispersion binds, as it does a large adsorbed molecule, far too high.", "search_for_poses": "The bound state is the lowest unreacted one that the searches for reactions met, so only places near the reacting sites were tried.", "search_for_reactions": "The sorts of reaction were chosen by rule, from the molecule's groups and the face's sites. Each was searched with the potential PET-MAD (PET-MAD-S 1.6, learned from r²SCAN without spin), with D3(BJ) added, from many docked starts at a few sites of each kind, by climbing from half-made bonds and by driving them. DFT followed the likeliest paths of the likeliest sorts, going by their tops and by how firmly their products are held. A product is its own path's, and a lower one may lie at another site. A saddle has a negative curvature in DFT, and was followed down on both sides. No barrier was searched for between the gas, the bound state and a path's own start. A lower path, or another reaction altogether, may exist.", "warnings": "The optimiser's points go through the program's interface for dynamics, which can warn of a trajectory's energy whenever the search jumps to an unrelated structure. A real change of electronic state at a given structure shows against its single point, and is then listed as a doubt.", "states": "All of these are r²SCAN+rVV10's, unless a key names another method. An atom's number is its place in the cell, and a bonded neighbour is any atom within about 1.3 times the sum of the covalent radii, which at a saddle can be a mere contact. Energies count from the surface before the step, with any arriving gas far away. An imaginary wavenumber is from DFT's curvature along a direction that the optimiser's model gave, so its size is a lower limit. Where a molecule has no bound empty level, its LUMO is a state of its box. A d band's centre is taken from 10 eV below the Fermi level to 5 eV above. The dipole is the whole cell's, and is positive where its positive end is on top. Lists of vibrations hold the other atoms still, and so can give a smaller imaginary one. Positions are those of the molecule and the atoms that hold it, with the vacuum along +z."}, "known_errors": ["This method's transition states missed our check against measurements: r²SCAN+rVV10 put 18 of 19, mostly of small molecules on silicon and metals, lower against the gas than experiments do, and was off by 0.38 eV on average (76% of their mean size, or 3.7 decades in a rate at 250 °C), and rev-vdW-DF2 by 0.30 eV (59%). A second check judged r²SCAN+rVV10's mean errors by pass marks that we fixed beforehand. Its measurements are mostly of small molecules, and its desorptions mostly of weakly bound ones, near 200 K. The 55 free-energy barriers to desorption from metals were 22% off, mostly too high, which passes, but is no better than guessing one value for all (rev-vdW-DF2 was 30% off, mostly too low, and misses). Without Au and Ag r²SCAN+rVV10's error is 32%, which would miss. The 31 on bare oxides and graphite were 18% off, which passes (rev-vdW-DF2 was 29% off, and misses). The 20 prefactors of desorption were 1.5 decades off, mostly too high, which only just passes, but is no better than guessing one value for all. The 16 free-energy barriers to a first reaction on metals were 26% off, mostly too low, which misses (rev-vdW-DF2 was 26% off, mostly too low, and misses). The 14 free-energy barriers to a layer's decomposition on metals were 51% off, mostly too high, which misses, and is no better than guessing one value for all (rev-vdW-DF2 was 50% off, and misses). The worst was four times too high, in a perfect layer that left its fragments no free site, and 3 more layers gave no value. The 10 chances that a precursor reacts at a collision were 4.2 decades off, too high in 8, which misses, and is no better than guessing one value for all (rev-vdW-DF2 was 4.0 decades off, too high in 8, and misses). About half of those references are our estimates from the dose that saturates a face, whereas the calculation is for its best site. The 12 chances that H₂ or CH₄ reacts at a collision with a metal were 1.6 decades off, too high in 12, which passes (rev-vdW-DF2 was 1.0 decades off, too high in 10, and passes). The 43 full layers' densities were 27% off, which misses. On metals the outcome was right for 42 of 43 molecules that react on heating, and 18 of 27 that leave whole, which misses. Another 5 of its slowest cases hadn't ended. No rate was checked for a precursor of Mo, Ru or Hf, on a native oxide, or for any precursor on a layer.", "Outside the rates, energies are electronic ones, extrapolated to no smearing, with no zero-point, thermal or entropy terms and no spin–orbit coupling. They hold for this slab and coverage, and the slab's size wasn't varied for this case.", "The layer is one small, perfect patch, and its neighbours' rearranging adds noise to every energy. A molecule beside a gap, a step or an earlier loss may go much sooner. One that has made further bonds to the face or to its neighbours, which this layer leaves out, may go much later.", "These are calculated steps on ideal slabs, and no forecast of whether or where a film grows, even where the methods agree. A rule that we built on such steps called 22 of 50 published cases of selective deposition rightly (44%), where always saying “no selectivity” gets 25."], "doubts": ["Some of these results are doubtful; see the notes after them."], "binding": {"value": {"quantity": "adsorption energy, which is negative where it binds. With its sign turned it's the barrier to desorption, if none lies in the way of adsorption", "eV": {"r²SCAN+rVV10": -1.36, "optB88-vdW": -1.4, "rev-vdW-DF2": -1.39, "RPBE": -1.68}, "agreement": "The slab's 3 methods with dispersion agree on the sign, and span 0.04 eV, or 3% of r²SCAN+rVV10's value. RPBE, without dispersion, has the same sign as r²SCAN+rVV10."}, "held_by": "1 bond between its O and the face's W and 4 hydrogen bonds between its H and the face's O", "shortest_distances_Å": {"its O to the face's W": 2.14, "its H to the face's O": 1.86}, "states": {"the surface alone": {"bonded_neighbours_Å": {"W84": "O151 2.11, 10 W at 2.71 to 3.23", "O151": "S150 1.51, W84 2.11"}, "bader_charges_e": {"W84": 0.36, "O151": -1.38}, "work_function_eV": 3.09, "d_band_centres_from_the_fermi_level_eV": {"W84": -0.29}, "dipole_e_Å": 1.6}, "the free molecule": {"bonded_neighbours_Å": {"O157": "H158 0.96, H159 0.96", "H159": "O157 0.96"}, "bader_charges_e": {"O157": -1.13, "H159": 0.57}, "homo_lumo_gap_eV": {"r²SCAN+rVV10": 7.22}}, "the bound molecule": {"bonded_neighbours_Å": {"W84": "O157 2.14, 10 W at 2.70 to 3.16", "O151": "S150 1.48", "O157": "H158 0.98, H159 0.98, W84 2.14", "H159": "O157 0.98"}, "bader_charges_e": {"W84": 0.34, "O151": -1.43, "O157": -1.26, "H159": 0.66, "sum over the atoms from the gas": 0.07}, "work_function_eV": 3.51, "dipole_e_Å": 1.26}}, "vibrations": {"method": "r²SCAN+rVV10, harmonic, with imaginary wavenumbers written as negative", "moving_atoms": "H2O3", "zero_point_energy_less_the_reactants_eV": 0.1, "wavenumbers_per_cm": [3552, 3464, 1616, 947, 907, 607, 492, 472, 425, 376, 343, 288, 281, 213, 182]}, "positions_Å": "W84 2.51 1.11 12.67; S150 2.39 1.51 18.06; O151 1.85 0.39 17.27; O157 2.56 1.18 14.81; H158 2.92 1.91 15.35; H159 2.23 0.52 15.46"}, "reactions": [{"sort": "the group's replacement by the co-reactant", "equation": "CH₃O₃S* + H₂O → MeSO₃H + OH*", "reacting_bonds": {"where_the_path's_search_began": "at a W atom bonded to one O and ten W, for the third molecule that was tried", "bonds_to_form": ["H158–O95"], "bonds_to_break": ["O157–H158"], "pairs_that_the_search_drew_together": ["O157–W73"], "bonds_free_to_break_or_stay": ["O95–W73", "O96–W77"]}, "outcome": "Two saddles were found on the path.", "doubts": ["Some of these results are doubtful; see the notes after them."], "values": [{"quantity": "barrier, from the bound molecule to the highest saddle", "eV": {"r²SCAN+rVV10": 1.93, "optB88-vdW": 1.99, "rev-vdW-DF2": 2.05, "RPBE": 2.97}, "agreement": "The slab's 3 methods with dispersion span 0.12 eV, or 6% of r²SCAN+rVV10's value."}, {"quantity": "energy of the highest saddle, from the reactants apart", "eV": {"r²SCAN+rVV10": 0.58, "optB88-vdW": 0.59, "rev-vdW-DF2": 0.67, "RPBE": 1.29}, "agreement": "The slab's 3 methods with dispersion agree on the sign, and span 0.09 eV, or 16% of r²SCAN+rVV10's value. RPBE, without dispersion, has the same sign as r²SCAN+rVV10."}, {"quantity": "reaction energy with all the products on the surface, from the reactants apart", "eV": {"r²SCAN+rVV10": 0.38, "optB88-vdW": 0.41, "rev-vdW-DF2": 0.46, "RPBE": 1.03}, "agreement": "The slab's 3 methods with dispersion agree on the sign, and span 0.08 eV, or 21% of r²SCAN+rVV10's value. RPBE, without dispersion, has the same sign as r²SCAN+rVV10."}, {"quantity": "reaction energy with the by-product in the gas, from the reactants apart", "eV": {"r²SCAN+rVV10": 0.71, "optB88-vdW": 0.62, "rev-vdW-DF2": 0.45, "RPBE": -1.07}, "agreement": "The slab's 3 methods with dispersion agree on the sign, and span 0.26 eV, or 37% of r²SCAN+rVV10's value. RPBE, without dispersion, has the opposite sign to r²SCAN+rVV10."}, {"quantity": "desorption energy of the by-product, which includes the surface's relaxation afterwards, with no barrier searched for", "eV": {"r²SCAN+rVV10": 0.33, "optB88-vdW": 0.21, "rev-vdW-DF2": -0.01, "RPBE": -2.09}, "agreement": "The slab's 3 methods with dispersion lie on both sides of zero, and span 0.34 eV, or 103% of r²SCAN+rVV10's value. RPBE, without dispersion, has the opposite sign to r²SCAN+rVV10."}], "states": [{"state": "the path's start", "is": "a minimum", "energy_eV": -0.45, "lengths_Å": {"H158–O95": 2.05, "O157–H158": 0.97, "O157–W73": 4.88, "O95–W73": 2.22, "O96–W77": 2.17}}, {"state": "saddle 1", "is": "a saddle", "energy_eV": 0.58, "lengths_Å": {"H158–O95": 1.73, "O157–H158": 0.97, "O157–W73": 3.42, "O95–W73": 4.39, "O96–W77": 2.14}, "angles_deg": {"O157–H158–O95": 148, "W73–O95–H158": 48}, "imaginary_wavenumber_per_cm": 97, "bonded_neighbours_Å": {"W73": "10 W at 2.63 to 3.19", "W77": "O96 2.14, 10 W at 2.71 to 3.22", "O95": "S94 1.45", "O96": "S94 1.51, W77 2.14", "O157": "H159 0.97, H158 0.97", "H158": "O157 0.97"}, "bader_charges_e": {"W73": 0.06, "W77": 0.34, "O95": -1.39, "O96": -1.39, "O157": -1.26, "H158": 0.62}, "work_function_eV": 3.39, "dipole_e_Å": 1.35}, {"state": "intermediate 1", "is": "a minimum", "energy_eV": -0.21, "lengths_Å": {"H158–O95": 1.56, "O157–H158": 1.01, "O157–W73": 2.12, "O95–W73": 4.18, "O96–W77": 2.22}}, {"state": "saddle 2", "is": "a saddle", "energy_eV": 0.38, "lengths_Å": {"H158–O95": 0.98, "O157–H158": 2.45, "O157–W73": 1.93, "O95–W73": 4.3, "O96–W77": 2.4}, "angles_deg": {"O157–H158–O95": 96, "W73–O95–H158": 47}, "imaginary_wavenumber_per_cm": 237, "bonded_neighbours_Å": {"W73": "O157 1.93, 10 W at 2.71 to 3.21", "W77": "O96 2.40, 10 W at 2.70 to 3.20", "O95": "H158 0.98, S94 1.57", "O96": "S94 1.44, W77 2.40", "O157": "H159 0.97, W73 1.93", "H158": "O95 0.98"}, "bader_charges_e": {"W73": 0.53, "W77": 0.19, "O95": -1.31, "O96": -1.39, "O157": -1.16, "H158": 0.68}, "work_function_eV": 3.05, "dipole_e_Å": 1.63}, {"state": "the path's end", "is": "a minimum", "energy_eV": 0.38, "lengths_Å": {"H158–O95": 0.99, "O157–H158": 2.68, "O157–W73": 1.92, "O95–W73": 4.27, "O96–W77": 2.37}, "bonded_neighbours_Å": {"W73": "O157 1.92, 10 W at 2.71 to 3.21", "W77": "O96 2.37, 10 W at 2.70 to 3.20", "O95": "H158 0.99, S94 1.56", "O96": "S94 1.45, W77 2.37", "O157": "H159 0.97, W73 1.92", "H158": "O95 0.99"}, "bader_charges_e": {"W73": 0.54, "W77": 0.2, "O95": -1.32, "O96": -1.39, "O157": -1.16, "H158": 0.68}, "work_function_eV": 3.04, "dipole_e_Å": 1.64}, {"state": "the surface after the step", "is": "a minimum", "lengths_Å": {"O157–W73": 2.13}, "bonded_neighbours_Å": {"W73": "O157 2.13, 10 W at 2.65 to 3.19", "W77": "O157 2.14, 10 W at 2.67 to 3.19", "O157": "H159 0.97, W73 2.13, W77 2.14"}, "bader_charges_e": {"W73": 0.33, "W77": 0.29, "O157": -1.22}, "work_function_eV": 3.0, "dipole_e_Å": 1.68, "other_bonds_since_the_reactants": "W77–O157 formed"}, {"state": "the leaving gas", "is": "a molecule of CH₄SO₃", "lengths_Å": {"H158–O95": 0.97}, "bonded_neighbours_Å": {"O95": "H158 0.97, S94 1.61", "O96": "S94 1.43", "H158": "O95 0.97"}, "bader_charges_e": {"O95": -1.24, "O96": -1.38, "H158": 0.62}, "homo_lumo_gap_eV": {"r²SCAN+rVV10": 7.47}}], "vibrations_at_its_top": {"method": "r²SCAN+rVV10, harmonic, with imaginary wavenumbers written as negative", "moving_atoms": "CH8O5S", "zero_point_energy_less_the_reactants_eV": 0.11, "wavenumbers_per_cm": [3702, 3521, 3206, 3179, 3138, 3078, 3049, 2999, 1610, 1460, 1455, 1331, 1276, 1147, 1118, 1108, 1103, 1095, 1074, 1071, 1003, 976, 953, 845, 747, 708, 620, 563, 536, 501, 480, 458, 417, 396, 365, 303, 283, 230, 202, 160, 151, 136, 121, 106, -91]}, "positions_Å": {"saddle 1": "W73 7.54 3.31 12.57; W77 10.03 4.38 12.80; C93 8.92 5.13 17.24; S94 9.94 3.94 16.38; O95 9.26 2.67 16.56; O96 9.96 4.37 14.94; O97 11.25 4.00 16.98; H98 8.24 4.56 17.86; H99 8.37 5.71 16.50; H100 9.56 5.75 17.86; O157 6.94 3.66 15.92; H158 7.64 3.00 16.05; H159 6.15 3.23 15.58", "the surface after the step": "W73 7.57 3.26 12.61; W77 10.04 4.41 12.65; O157 8.77 3.83 14.28; H159 8.44 4.60 14.77"}, "notes_on_the_results": {"doubts": ["The path's start lies 0.91 eV above the adsorbed complex. No path up to it was converged, so a higher saddle may lie there.", "Another proposed path, which might be lower, came to nothing in DFT. The path has a hump, at which no saddle was found."]}}], "rates": {"about": "Rates are by transition-state theory, from each named method's energies on r²SCAN+rVV10's structures, with a value for each temperature. The spread is the range of the methods' logarithms. rev-vdW-DF2 and optB88-vdW are close kin, so their agreement shows little. Gases are ideal, with their translation, rigid rotation, symmetry number and spin. Calculated vibrations are r²SCAN+rVV10's harmonic ones, of the whole molecule and of the surface's light atoms that it engages. A small imaginary one counts as real, and any under 50 cm⁻¹ is raised to that. Every site is taken to cover 0.2 nm², to match the calculated one, to ignore its neighbours and to trap each molecule that strikes it while it's empty. Desorption follows from that by detailed balance. “At once” marks a constant over kT/h, about 10¹³ s⁻¹, where this theory fails and no spread is given. A reaction's rate is how fast an unreacted site is converted for good, if that were its only reaction. A layer's group that leaves as a molecule counts as lost only once it's in the gas. The rate includes the wait for a molecule, so it can't exceed the collisions, and methods that all reach that limit may still differ on the barrier. Tunnelling, other conformers and a weakly bound molecule's free gliding are left out, so the spread isn't the whole error. These are single steps on an ideal face, and not rates of growth.", "celsius": [150, 250, 350, 450], "gas_pressure_Pa": 10, "log10_collisions_with_a_site_per_second": [4.8, 4.7, 4.7, 4.7], "the_whole_molecule": {"vibrations": "calculated", "entropy_of_adsorption_J_per_mol_K_at_250_C_and_1_bar": -154, "desorption": {"log10_prefactor_per_second_at_250_C": 16.5, "arrhenius_activation_energy_eV_at_250_C": {"r²SCAN+rVV10": 1.26, "rev-vdW-DF2": 1.29, "optB88-vdW": 1.3}, "log10_rate_constant_per_second": {"r²SCAN+rVV10": [1.5, 4.4, 6.4, 7.7], "rev-vdW-DF2": [1.2, 4.1, 6.1, 7.5], "optB88-vdW": [1.1, 4.0, 6.0, 7.5], "spread": [0.4, 0.4, 0.4, 0.2]}}, "log10_share_of_sites_taken_if_it_did_not_react": {"r²SCAN+rVV10": [0.0, -0.2, -1.7, -3.1], "rev-vdW-DF2": [0.0, -0.1, -1.4, -2.9], "optB88-vdW": [0.0, -0.1, -1.4, -2.8], "spread": [0.0, 0.1, 0.3, 0.3]}}, "reactions": [{"equation": "CH₃O₃S* + H₂O → MeSO₃H + OH*", "vibrations": "calculated", "over_its_transition_state_from_the_bound_molecule": {"log10_prefactor_per_second_at_250_C": 13.1, "arrhenius_activation_energy_eV_at_250_C": {"r²SCAN+rVV10": 1.96, "rev-vdW-DF2": 2.08, "optB88-vdW": 2.02}, "log10_rate_constant_per_second": {"r²SCAN+rVV10": [-10.3, -5.8, -2.8, -0.6], "rev-vdW-DF2": [-11.7, -6.9, -3.7, -1.4], "optB88-vdW": [-10.9, -6.3, -3.2, -1.0], "spread": [1.4, 1.1, 0.9, 0.8]}}, "log10_reverse_rate_constant_per_second": {"r²SCAN+rVV10": [9.5, 10.1, 10.5, 10.7], "rev-vdW-DF2": [9.4, 10.0, 10.4, 10.7], "optB88-vdW": [9.7, 10.2, 10.6, 10.8], "spread": [0.3, 0.2, 0.2, 0.1]}, "desorption_of_its_by_product": "at once", "log10_chance_that_a_colliding_molecule_reacts_before_it_leaves": {"r²SCAN+rVV10": [-11.8, -10.2, -9.1, -8.3], "rev-vdW-DF2": [-12.9, -11.1, -9.9, -8.9], "optB88-vdW": [-12.0, -10.4, -9.3, -8.4], "spread": [1.1, 0.9, 0.8, 0.6]}, "log10_rate_per_site_per_second": {"r²SCAN+rVV10": [-10.3, -6.0, -4.4, -3.7], "rev-vdW-DF2": [-11.7, -7.0, -5.2, -4.3], "optB88-vdW": [-10.9, -6.4, -4.6, -3.8], "spread": [1.4, 1.0, 0.8, 0.6]}}]}, "notes_on_the_results": {"doubts": ["The layer is crowded, in that its weakest molecule gains 2.0 eV less than a lone one in r²SCAN+rVV10. Any one molecule's loss can relieve that, so a fast loss may only thin the layer.", "The face has rearranged under the bound molecule, in that 1 of its W–O bonds parted. The binding includes that, and no barrier to it was searched for."]}, "run_times": ["r²SCAN+rVV10 relaxation, with the learned potential PET-MAD choosing the steps, 5 runs (150 to 159 atoms): 161 to 518 s each on 16 vCPUs (AMD EPYC).", "r²SCAN+rVV10 single point, with a search for lower electronic states, 10 runs (150 to 159 atoms): 1,016 to 3,534 s each on 16 vCPUs (AMD EPYC, Intel Xeon).", "r²SCAN+rVV10 relaxation of a molecule in the DFT code, with the learned potential PET-MAD choosing the steps, 2 runs (3 to 9 atoms): 14 to 27 s each on 8 vCPUs (AMD EPYC).", "r²SCAN+rVV10 single point of a molecule in the DFT code, with a search for lower electronic states, 2 runs (3 to 9 atoms): 15 to 28 s each on 8 vCPUs (AMD EPYC, Intel Xeon).", "search for the step's paths with the learned potential PET-MAD and D3(BJ) (159 atoms): 4,775 s on 32 vCPUs (Intel Xeon).", "r²SCAN+rVV10 search for saddles and their ends in the DFT code, with the learned potential PET-MAD choosing the steps (159 atoms): 21,730 s on 16 vCPUs (AMD EPYC).", "anneals by molecular dynamics, and relaxations with a learned potential, and not DFT (150 atoms): 68 s on one shared H100.", "rev-vdW-DF2 single point of a molecule in the DFT code, with a search for lower electronic states, 2 runs (3 to 9 atoms): 9 to 24 s each on 8 vCPUs (AMD EPYC).", "optB88-vdW single point of a molecule in the DFT code, with a search for lower electronic states, 2 runs (3 to 9 atoms): 16 to 23 s each on 8 vCPUs (AMD EPYC).", "RPBE single point of a molecule in the DFT code, with a search for lower electronic states, 2 runs (3 to 9 atoms): 6 to 13 s each on 8 vCPUs (AMD EPYC).", "rev-vdW-DF2 single point, with a search for lower electronic states (156 atoms): 529 s on 16 vCPUs (AMD EPYC).", "optB88-vdW single point, with a search for lower electronic states (156 atoms): 774 s on 16 vCPUs (Intel Xeon).", "RPBE single point, with a search for lower electronic states (156 atoms): 580 s on 16 vCPUs (AMD EPYC).", "rev-vdW-DF2 single points on 5 structures in the DFT code, with a search for lower electronic states (159 atoms): 2,360 s on 16 vCPUs (AMD EPYC).", "optB88-vdW single points on 5 structures in the DFT code, with a search for lower electronic states (159 atoms): 8,303 s on 16 vCPUs (Intel Xeon).", "RPBE single points on 5 structures in the DFT code, with a search for lower electronic states (159 atoms): 2,545 s on 16 vCPUs (AMD EPYC).", "r²SCAN+rVV10 force constants by finite differences in the DFT code, 10 runs (150 to 159 atoms): 940 to 9,825 s each on 16 vCPUs (AMD EPYC, Intel Xeon).", "r²SCAN+rVV10 force constants by finite differences in the DFT code, 2 runs (3 to 9 atoms): 57 to 908 s each on 8 vCPUs (AMD EPYC, Intel Xeon)."]}